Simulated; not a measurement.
{"formula": "MnGa", "space_group": "I4/mmm", "property": "magnetic ground state among collinear orders", "method": {"name": "r²SCAN", "program": "dft", "known_error": "On metals of V to Ni other than oxides and halides in our tests, it told rightly whether a magnet has a net moment or is an antiferromagnet in 82 of 96, made strong magnets' net moments 14% too large on average, and gave moments to 13 of 22 that have no magnetic order. Its competing phases and elements may have used one too. Put on one zero, their energies agreed within 0.13 meV per atom in nine of ten, but about one magnetic run in fifty ended in another state."}, "notes": ["The moments are spins alone, and a site's is that within a sphere whose radius is about 0.4 of its atom's shortest bond.", "r²SCAN can give a metal moments that are too large, or that the real one lacks, and can choose the wrong order.", "r²SCAN's large moments on Mn made several metals' volumes over 5% too large in our tests."], "caution": "Some of these results are doubtful; see the notes after them.", "values": {"magnetic_order": "antiferromagnetic", "kind_of_order_is_decided_in_this_method": true, "net_moment_μB_per_formula_unit": 0.0, "site_moments_μB": {"Mn": [3.66, -3.66], "Ga": [0.05, -0.05]}, "list_of_orders": [{"order": "spins opposed in all of the Mn–Mn pairs at 2.67 Å, none at 2.84 Å and none at 6.07 Å", "energy_meV_per_magnetic_atom": -114}, {"order": "the ground state's order (spins opposed in all of the Mn–Mn pairs at 2.67 Å, none at 2.84 Å and all at 6.07 Å)", "energy_meV_per_magnetic_atom": -113}, {"order": "spins opposed in none of the Mn–Mn pairs at 2.67 Å, none at 2.84 Å and all at 6.07 Å", "energy_meV_per_magnetic_atom": -18.8}, {"order": "parallel spins", "energy_meV_per_magnetic_atom": 0}]}, "structure": {"cell": {"a": 2.841, "c": 15.675}, "sites": [["Mn", "4e", 0, 0, 0.1938], ["Ga", "4e", 0, 0, 0.4206]], "relaxed_in": "r²SCAN", "starting_structure": "a calculated one from the Alexandria database"}, "ground_state": {"method": "r²SCAN", "program": "dft", "energy_above_hull_meV_per_atom": 119}, "notes_on_the_results": {"notes": ["By their coarse meshes of k-points, the list's energies can be several meV off.", "The crystal lies 119 meV per atom above another structure of this formula, one from the Materials Project in space group P4/mmm.", "Spins are opposed in all of the Mn–Mn pairs at 2.67 Å and in none at 2.84 Å. The spins form alternating (001) layers, 1.8 to 6.1 Å apart.", "This is the lowest state found from 24 collinear starts. The list's distances and energies, per Mn, are from rougher runs with fewer k-points, on one structure close to the final one. With the two compared states relaxed and with the full k-points, this state lies 90 meV per Mn below parallel spins. The order that is lowest in the list ends 4.2 meV per Mn above this one. The list leaves out further states, from +0.9 up."]}}